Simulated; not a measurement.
{"formula": "InSeF", "space_group": "C2/m", "property": "electronic permittivity and Born charges", "method": {"name": "HSE06 perturbation theory, with the ions held, on the structure from r²SCAN+rVV10", "program": "dft", "known_error": "In our tests of HSE06 on 19 crystals without moments, the electronic permittivity was typically 2% from the measured one, and at worst 35% too low."}, "notes": ["The indices and the reflectance, at normal incidence, hold well below the gap and above the vibrations, and the polarisability is by Clausius and Mossotti's relation. A single permittivity is a mean over directions, and the single index and the reflectance follow from the mean electronic permittivity. The principal indices are listed lowest first, and the birefringence is their spread.", "Tensors have x along a and y in the plane of a and b, and a Born tensor is that of the atom at its site's listed position, with a row for each direction of the field.", "The structure's stability wasn't tested in HSE06.", "The remaining notes are on the crystal's structure and ground state.", "The gap in r²SCAN+rVV10 is typically 20 to 30% too narrow, by our tests."], "caution": "Some of these results are doubtful; see the notes after them.", "structure": {"cell": {"a": 12.078, "b": 3.847, "c": 5.948, "beta": 113.59}, "sites": [["In", "4i", 0.227, 0, 0.2445], ["Se", "4i", 0.4064, 0, 0.6829], ["F", "4i", 0.1838, 0, 0.8629]], "relaxed_in": "r²SCAN+rVV10", "starting_structure": "a calculated one from the Alexandria database"}, "values": {"electronic_permittivity": 4.81, "refractive_index": 2.19, "principal_refractive_indices": [1.998, 2.211, 2.354], "birefringence": 0.356, "reflectance_below_the_gap": 0.14, "electronic_polarisability_Å3_per_formula_unit": 8.45, "electronic_permittivity_tensor": [[4.17, 0, 0.36], [0, 5.54, 0], [0.36, 0, 4.71]], "born_charges_e": [{"site": "In", "mean": 3.1, "tensor": [[2.4, 0, -0.32], [0, 3.6, 0], [-0.41, 0, 3.32]]}, {"site": "Se", "mean": -1.47, "tensor": [[-1.0, 0, -0.32], [0, -2.24, 0], [-0.32, 0, -1.16]]}, {"site": "F", "mean": -1.63, "tensor": [[-1.39, 0, 0.64], [0, -1.35, 0], [0.73, 0, -2.15]]}]}, "ground_state": {"method": "r²SCAN+rVV10", "program": "dft", "energy_above_hull_meV_per_atom": 38, "magnetic_order": "none"}, "notes_on_the_results": {"notes": ["Light that passes straight through the layers has indices of 2.077 and 2.354, which differ by 0.277.", "Where the gap without exact exchange is narrow or closed, as it is here, HSE06's electronic permittivity can be far off.", "The remaining notes are on the crystal's structure and ground state.", "The crystal's relaxation began in space group P-1 with 6 atoms in the primitive cell, and ended within 0.03 Å of the higher symmetry of space group C2/m."]}, "run_times": {"this_property": ["HSE06 single point (6 atoms, 45 k-points): 9 s on 16 vCPUs (Intel Xeon).", "HSE06 DFPT permittivity and Born charges with their ground state (6 atoms, 45 k-points, 768-point k-mesh for the field's response in a reduced basis, 1,400-point k-mesh for the sum of the electric susceptibility, 12-point k-mesh for the exact exchange in that response): 11 min on 32 vCPUs (Intel Xeon).", "Together these used 6.1 vCPU-hours."]}}